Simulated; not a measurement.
{"formula": "Cs2SnP2Se6", "space_group": "P2_1/c", "property": "a calculation that gave no result", "of": "relaxed structure and ground state", "method": {"name": "r²SCAN", "program": "ABINIT 10.8.3", "in_general": "The crystal is relaxed with density functional theory in ABINIT, a plane-wave PAW code, using r²SCAN, a meta-GGA functional, with spin. DFT starts from a learned potential's guess (PET-MAD or PET-OMat) where that lies near the starting structure, and from the starting structure too where the guess goes far. A few collinear magnetic orders are tried wherever a moment survives, and the relaxation keeps the starting symmetry unless such an order lowers it. All this is at 0 K, for perfectly ordered crystals, without zero-point energy, spin–orbit coupling, a Hubbard U or long-range dispersion forces. ABINIT's PAW files are the JTH set, which was made with PBE."}, "notes": ["Its times may leave out other runs that it had begun."], "structure": {"relaxed_in": null, "starting_structure": "a measured one from the Crystallography Open Database", "before_relaxation": {"space_group": "P2_1/c", "cell": {"a": 10.23, "b": 12.99, "c": 10.95, "beta": 94.53}, "sites": [["Cs", "4e", 0.114, 0.1658, 0.0978], ["Cs", "4e", 0.3426, 0.6563, 0.8407], ["Sn", "4e", 0.2774, 0.0184, 0.7303], ["P", "4e", 0.022, 0.0396, 0.4123], ["P", "4e", 0.4707, 0.5792, 0.4663], ["Se", "4e", 0.0004, 0.5792, 0.7695], ["Se", "4e", 0.1366, 0.6526, 0.1178], ["Se", "4e", 0.2126, 0.1068, 0.4346], ["Se", "4e", 0.2551, 0.5718, 0.4591], ["Se", "4e", 0.4426, 0.1911, 0.9076], ["Se", "4e", 0.4643, 0.094, 0.217]]}}, "notes_on_the_results": {"notes": ["Our own script stopped ABINIT's run of band energies, because its log had been silent for 30 minutes. But ABINIT logs only the first k-point of such a run, so it was probably still working. That is listed as an error, though the stop was ours."]}, "run_times": {"this_calculation": ["The learned potential PET-MAD, first guess at the structure, which DFT may not use (44 atoms): 12 s on 4 vCPUs (AMD EPYC).", "ABINIT, r²SCAN single point, 2 runs (44 atoms): 26 min (4 k-points, spin-polarised, light settings) and 28 min (16 k-points) on 16 vCPUs.", "The learned potential PET-OMat, finite-difference Hessian to precondition DFT's relaxation (44 atoms): 17 s on 4 vCPUs (AMD EPYC).", "ABINIT, r²SCAN relaxation (44 atoms, 4 k-points, 7 steps): 2.3 h on 16 vCPUs (Intel Xeon).", "ABINIT, r²SCAN single point with band energies, unfinished, 2 runs (44 atoms): 46 min (8 k-points) and 52 min (16 k-points) on 16 vCPUs (AMD EPYC).", "Together these used 78 vCPU-hours."]}}